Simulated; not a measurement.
{"formula": "CuTi2S4", "space_group": "C2/m", "property": "relaxed structure and formation energy", "method": {"name": "r²SCAN", "program": "dft", "known_error": "On compounds other than oxides and halides in our tests, it missed measured formation enthalpies by 0.06 eV per atom and volumes by 1.6% on average. Its competing phases and elements may have used any of our builds. Put on one zero, their energies agreed within 0.13 meV per atom in nine of ten, but about one magnetic run in fifty ended in another state."}, "notes": ["A learned potential took the relaxation's first steps, and DFT finished it. No distortion of lower symmetry was looked for, except any that an order of spins or orbitals brings, so the crystal may be unstable against one.", "The hull is built from a list of measured and predicted phases of these elements, in the same method. Most of those were relaxed by a learned potential and then loosely by DFT, which in a few left the potential's cell as it was.", "In our tests the cohesive energies of 22 transition metals missed by 0.4 eV per atom on average, and a compound carries its elements' errors in proportion.", "The states at the Fermi level are averaged over about 0.1 eV.", "A label such as S1 counts that element's sites, in the structure's order.", "The formation energy is relative to fcc Cu, ω-Ti (lower in r²SCAN than its usual form) and orthorhombic S₈."], "values": {"formation_energy_eV_per_atom": -1.295, "energy_above_hull_meV_per_atom": 64, "cohesive_energy_eV_per_atom": 4.88, "band_gap_eV": 0.0, "states_at_fermi_level_per_eV_per_atom": 0.54, "unenhanced_sommerfeld_coefficient_mJ_per_K2_per_mol_of_atoms": 1.27, "density_g_per_cm3": 4.03, "volume_Å3_per_atom": 16.91, "magnetic_order": "none", "dimensions_of_bonding": 3, "is_polar": false, "nearest_neighbours_Å": {"Cu–S": 2.42, "Ti–S": 2.42}, "neighbours": {"Cu": "6 S (2 at 2.42 and 4 at 2.49 Å) and 2 Ti at 2.96 Å [CuS₆ octahedron, angles 87 to 93°]", "Ti": "6 S at 2.42 to 2.48 Å and 1 Cu at 2.96 Å [TiS₆ octahedron]", "S1": "3 Ti (2 at 2.42 and 1 at 2.44 Å) and 1 Cu at 2.42 Å", "S2": "3 Ti (1 at 2.45 and 2 at 2.48 Å) and 2 Cu at 2.49 Å"}, "shortest_distances_of_other_pairs_Å": {"Ti–Ti": 3.34, "Cu–Cu": 3.43}, "lowest_mixture_of_other_formulas": [{"formula": "CuTi3S6", "space_group": "P3m1", "share_of_atoms": 0.952, "formation_energy_eV_per_atom": -1.402, "structure_is_from": "the Materials Project"}, {"formula": "Cu", "share_of_atoms": 0.048}], "energy_above_that_mixture_meV_per_atom": 39}, "measured": ["Measured on Ti2CuS4 (Fd-3m): Sommerfeld coefficient 3.41 mJ/(K² mol of atoms) (below 10 K, by relaxation calorimetry, on a polycrystal).", "Measured on Ti2CuS4 (Fd-3m): band gap 0 eV (a metal, no gap).", "Measured on CuTi2S4 (spinel, Fd-3m): band gap 0 eV (metallic, no gap).", "Measured on Ti2CuS4 (Fd-3m): volume 17.89 Å³/atom (293 K, diffraction)."], "structure": {"cell": {"a": 13.04, "b": 3.427, "c": 5.912, "beta": 116.33}, "sites": [["Cu", "2a", 0, 0, 0], ["Ti", "4i", 0.2537, 0, 0.2464], ["S", "4i", 0.1247, 0, 0.7947], ["S", "4i", 0.3717, 0, 0.7035]], "relaxed_in": "r²SCAN", "before_relaxation": {"source": "a calculated one from the Alexandria database", "space_group": "C2/m", "cell": {"a": 13.112, "b": 3.427, "c": 5.904, "beta": 116.11}, "sites": [["Cu", "2a", 0, 0, 0], ["Ti", "4i", 0.2525, 0, 0.2445], ["S", "4i", 0.1247, 0, 0.793], ["S", "4i", 0.3722, 0, 0.7026]]}}, "notes_on_the_results": {"notes": ["Through its 6 S, Cu shares faces with 2 Ti, edges with 2 Cu, and corners with 12 Ti. Through its 6 S, Ti shares a face with 1 Cu, edges with 6 Ti, and corners with 6 Cu.", "The crystal lies 64 meV per atom above another structure of this formula, a measured one (COD 4311684) in space group Fd-3m. That structure has a formation energy of −1.359 eV per atom and 17.7 Å³ per atom, and is listed with 14 atoms in its primitive cell. On its own mesh of k-points, that structure's gap is zero in r²SCAN (a full calculation may find another magnetic order, and a gap that differs by about 1 eV).", "No lower state came from starting with parallel or opposed spins. The first, coarse run had moments, which died in the relaxation."]}, "run_times": {"relaxation_and_ground_state": ["The learned potential PET-MAD, first guess at the structure, which DFT may not use (7 atoms): 12 s on 4 vCPUs (AMD EPYC).", "r²SCAN single point, 5 runs (7 atoms): from 5 s (384 k-points, light settings) to 22 s (80 k-points, spin-polarised) on 4 vCPUs, summing to 58 s.", "r²SCAN single point, 9 runs: from 5 s (7 atoms, 384 k-points, spin-polarised, light settings) to 48 s (14 atoms, 240 k-points, spin-polarised, light settings) on 16 vCPUs, summing to 2.8 min.", "r²SCAN relaxation, 2 runs (7 atoms, 384 k-points, spin-polarised, 5 steps): 28 to 40 s each on 16 vCPUs (Intel Xeon).", "r²SCAN single point with band energies (7 atoms, 384 k-points, bands at 483 k-points): 9 s on 16 vCPUs (AMD EPYC).", "Together these used 69 vCPU-minutes."]}}